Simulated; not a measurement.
{"material": "amorphous Nb₅₅Ga₄₅ oxide", "nominal_atomic_percent": {"Ga": 14.75, "Nb": 18.03, "O": 67.21}, "how_its_cells_were_made": "The learned potential PET-MAD-S 1.6 cooled 6 melts of about 98 atoms (starting temperature 3300 to 3900 K) at 73 to 87 K/ps, with its pressure corrected to DFT's, to 45% of their starting temperature, and then to 300 K in a few ps. VASP, in r²SCAN+rVV10 without spin, then relaxed each glass's atoms and volume at 0 K. Springs kept the hot anions from pairing. So fast a quench leaves more disorder than a real glass has, and the composition may really crystallise or unmix.", "cell": "Number 2 of 6. One cell's values scatter about the glass's.", "atoms_in_the_cell": {"Ga": 15, "Nb": 17, "O": 65}, "structure": {"method": "A learned potential's quench, last relaxed in r²SCAN+rVV10 by our DFT code.", "cubic_cell_side_angstrom": 11.121, "positions_angstrom": {"Ga": [[6.54, 7.05, 1.58], [3.08, 10.4, 7.9], [5.05, 3.62, 5.53], [11.07, 4.26, 3.41], [8.94, 5.44, 8.25], [9.9, 6.17, 5.18], [8.08, 3.65, 4.21], [10.91, 10.55, 7.73], [6.24, 4.13, 0.92], [1.25, 10.24, 3.96], [4.24, 6.7, 7.02], [7.31, 1.68, 6.92], [10.63, 10.74, 10.98], [6.81, 5.79, 6.37], [9.56, 9.11, 5.37]], "Nb": [[3.39, 5.36, 2.33], [10.06, 2.42, 8.77], [9.5, 5.5, 0.61], [9.95, 1.26, 5.0], [6.47, 0.84, 10.91], [4.0, 1.66, 1.76], [10.24, 8.34, 2.0], [3.87, 0.3, 5.04], [2.81, 10.68, 10.95], [2.62, 2.31, 8.1], [7.25, 10.23, 3.29], [5.59, 3.87, 8.77], [6.29, 9.36, 6.36], [5.51, 8.55, 9.57], [4.18, 9.0, 2.89], [2.18, 4.96, 5.44], [9.43, 2.37, 1.2]], "O": [[5.81, 2.4, 1.27], [9.99, 3.14, 10.48], [3.54, 3.39, 2.17], [10.69, 10.55, 4.68], [4.13, 0.23, 2.92], [6.06, 8.47, 2.65], [2.44, 3.44, 6.47], [8.36, 1.84, 8.37], [5.56, 5.49, 1.98], [2.93, 9.46, 4.28], [2.73, 0.7, 9.27], [5.84, 2.72, 7.04], [7.69, 8.95, 5.12], [6.66, 4.52, 4.96], [9.42, 5.98, 9.94], [6.85, 11.08, 6.68], [5.72, 7.28, 6.04], [10.52, 0.88, 1.23], [7.15, 5.02, 8.09], [6.69, 8.66, 8.08], [4.76, 1.92, 4.74], [2.33, 1.01, 1.0], [3.87, 4.71, 4.53], [10.85, 6.62, 1.45], [2.11, 0.67, 4.52], [8.69, 6.3, 6.55], [2.57, 6.53, 6.32], [10.57, 4.02, 1.61], [0.26, 5.11, 5.4], [10.51, 1.15, 6.77], [10.95, 2.5, 4.1], [9.33, 4.96, 3.87], [3.69, 3.52, 8.99], [9.98, 4.02, 7.83], [5.77, 4.72, 10.38], [0.62, 9.31, 2.51], [9.88, 9.17, 0.4], [1.17, 9.97, 10.75], [10.25, 7.74, 4.35], [3.57, 9.4, 1.17], [6.06, 2.18, 9.57], [6.47, 10.35, 10.07], [4.9, 4.94, 7.04], [4.5, 7.23, 8.72], [4.36, 9.82, 6.6], [0.93, 2.57, 8.61], [3.38, 0.97, 6.86], [3.67, 7.24, 2.96], [8.22, 1.44, 0.08], [6.77, 11.06, 1.74], [6.07, 7.66, 11.04], [8.08, 4.22, 0.85], [8.49, 2.52, 2.82], [1.44, 9.96, 7.36], [8.71, 9.21, 2.75], [4.56, 0.64, 0.16], [8.46, 2.44, 5.6], [5.48, 10.08, 4.42], [8.33, 0.29, 4.26], [1.67, 5.0, 3.38], [2.78, 5.69, 0.78], [3.88, 9.65, 9.51], [8.36, 6.79, 1.47], [10.48, 0.36, 9.31], [9.68, 9.4, 7.12]]}}, "density": {"method": "The volume that VASP's r²SCAN+rVV10 gave after the learned potential's quench.", "known_error": "It was 4% from the measured density (root mean square) in 45 oxide glasses and dense films.", "g_per_cm3": 4.42}, "thermal_conductivity": {"method": "Calculated by the harmonic theory of Allen and Feldman, in r²SCAN+rVV10 without spin, by our plane-wave PAW DFT code. That relaxed the cell's atoms again at its volume, to 0.003 eV/Å, and found its force constants by perturbation theory, at 500 eV and Γ. They were interpolated to 4×4×4 wavevectors, with the long-ranged forces of the Born charges. A mode's diffusivity sums its couplings to the others by the heat flux, and we gave that sum's delta function a Gaussian's standard deviation of 1.1 meV, which is four spacings of the lower half of the modes. The modes have Bose–Einstein statistics, and the structure is frozen at every temperature. Anharmonicity, the long free paths of sound waves, any electrons' heat and a film's interfaces are left out.", "known_error": "It usually reads low, and it failed its check on films. For about 55 bulk oxide glasses at room temperature, it gave a median 0.8 of the measured value, and 0.65 to 1.1 for eight in ten. About a quarter of those were measured as diffusivities, which we multiplied by our own heat capacities. For 19 oxide and nitride films the median was 0.8 too, but that range was 0.5 to 1.6, and it predicted the changes between one laboratory's films no better than assuming none. In–Zn and In–Ga–Zn oxides read 0.45 to 0.75, and no oxide of Hf or Zr could be checked. Other temperatures are nearly unchecked, and the cold values can be much lower still, as Si₃N₄'s was at 100 K.", "cautions": ["Some of these results are doubtful; see the notes after them."], "at_300_k_w_per_m_k": 0.718, "along_x_y_and_z_at_300_k_w_per_m_k": [0.69, 0.722, 0.741], "by_temperature_w_per_m_k": {"100 K": 0.391, "150 K": 0.519, "200 K": 0.607, "250 K": 0.67, "300 K": 0.718, "400 K": 0.78, "500 K": 0.817, "600 K": 0.839}, "notes_on_the_results": {"cautions": ["In this cell, some interpolated modes away from Γ are imaginary, and are left out."]}}, "dielectric_response": {"method": "Perturbation theory in r²SCAN+rVV10 by our DFT code, on a shifted 2×2×2 mesh, with the ions' part from the harmonic modes at Γ. One soft mode can dominate that part in a cell.", "known_error": "These weren't themselves checked against measurements. In 356 oxide cells both constants were a median 2% above those of a method in VASP, whose static constant erred by about 25% against measured oxides. That one was 1.6 to 1.8 times too high for five of nine films with much La or Zr, and only 0.4 to 0.6 of the four highest measured constants, those of Nb₂O₅, SrTa₂O₆, LaLuO₃ and a bismuth borate.", "electronic_dielectric_constant": 3.91, "static_dielectric_constant": 15.3, "mean_born_charges_e": {"Ga": 3.14, "Nb": 5.81, "O": -2.24}}, "run_times": ["r²SCAN+rVV10 relaxation, perturbation theory with a field and Allen–Feldman sums in our DFT code (97 atoms): 576 s on 16 vCPUs (AMD EPYC)."]}